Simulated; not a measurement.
{"formula": "LiCoRhF6", "space_group": "P4_2nm", "property": "relaxed structure and formation energy", "method": {"name": "r²SCAN+U (U = 2.3 eV on Co)", "program": "dft", "known_error": "On oxides and halides with a U in our tests, it missed measured formation enthalpies by 0.03 eV per atom and volumes by 1% on average. Its competing phases and elements may have used any of our builds. Put on one zero, their energies agreed within 0.13 meV per atom in nine of ten, but about one magnetic run in fifty ended in another state."}, "notes": ["A learned potential took the relaxation's first steps, and DFT finished it. No distortion of lower symmetry was looked for, except any that an order of spins or orbitals brings, so the crystal may be unstable against one.", "The hull is built from a list of measured and predicted phases of these elements, in the same method. Most of those were relaxed by a learned potential and then loosely by DFT, which in a few left the potential's cell as it was.", "The energies of the metals with a U, and of O₂, F₂ and Cl₂, each have a shift that is fitted to measured formation enthalpies.", "In our tests on fluorides of Cr and Co, the method favoured the metal's higher valence by about 0.2 eV per metal atom, which bears on the energy above the hull.", "A label such as F1 counts that element's sites, in the structure's order.", "The formation energy is relative to bcc Li, Co's fitted energy, fcc Rh and F₂'s fitted energy.", "Our list of phases has no other structure of this formula, so none was compared.", "Its gap is called direct or indirect in the zone of the magnetic cell, which is twice as large as the crystal's primitive cell and folds its bands.", "In our tests on five chlorides and bromides, the gap in r²SCAN with a U was up to 1.5 eV too narrow. We have tested no fluoride, whose gap may be several eV too narrow.", "r²SCAN+U can choose the wrong magnetic order, or give one to a crystal that really has none."], "caution": "Some of these results are doubtful; see the notes after them.", "structure": {"cell": {"a": 4.652, "c": 9.307}, "sites": [["Li", "2a", 0, 0, 0], ["Co", "2a", 0, 0, 0.3297], ["Rh", "2a", 0, 0, 0.6655], ["F", "4c", 0.1946, 0.1946, 0.5025], ["F", "4c", 0.1941, 0.1941, 0.8299], ["F", "4c", 0.1986, 0.1986, 0.1625]], "relaxed_in": "r²SCAN+U (U = 2.3 eV on Co)", "before_relaxation": {"source": "a calculated one from the Alexandria database", "space_group": "P4_2nm", "cell": {"a": 4.73, "c": 9.432}, "sites": [["Li", "2a", 0, 0, 0], ["Co", "2a", 0, 0, 0.3299], ["Rh", "2a", 0, 0, 0.6662], ["F", "4c", 0.1931, 0.1931, 0.502], ["F", "4c", 0.1953, 0.1953, 0.8303], ["F", "4c", 0.1987, 0.1987, 0.1642]]}}, "values": {"formation_energy_eV_per_atom": -2.333, "energy_above_hull_meV_per_atom": 0, "band_gap_eV": 2.48, "gap_is_direct": false, "least_direct_gap_eV": 2.51, "density_g_per_cm3": 4.66, "volume_Å3_per_atom": 11.19, "magnetic_order": "antiferromagnetic", "kind_of_order_is_decided_in_this_method": true, "net_moment_μB_per_formula_unit": 0.0, "dimensions_of_bonding": 3, "is_polar": true, "nearest_neighbours_Å": {"Rh–F": 1.98, "Li–F": 2.0, "Co–F": 2.01}, "neighbours": {"Li": "6 F (2 at 2.00, 2 at 2.01 and 2 at 2.03 Å) [LiF₆ octahedron, angles 78 to 100°]", "Co": "6 F (2 at 2.01, 2 at 2.03 and 2 at 2.06 Å) [CoF₆ octahedron, angles 77 to 101°]", "Rh": "6 F (2 at 1.98 and 4 at 1.99 Å) [RhF₆ octahedron, angles 80 to 100°]", "F1": "1 Rh at 1.99 Å, 1 Li at 2.01 Å and 1 Co at 2.06 Å", "F2": "1 Rh at 1.99 Å, 1 Co at 2.01 Å and 1 Li at 2.03 Å", "F3": "1 Rh at 1.98 Å, 1 Li at 2.00 Å and 1 Co at 2.03 Å"}, "shortest_distances_of_other_pairs_Å": {"Li–Co": 3.07, "Li–Rh": 3.11, "Co–Rh": 3.13}, "lowest_mixture_of_other_formulas": [{"formula": "LiRhF4", "space_group": "I4_1/a", "share_of_atoms": 0.667, "formation_energy_eV_per_atom": -2.295, "structure_is_by_analogy": true}, {"formula": "CoF2", "space_group": "P4_2/mnm", "share_of_atoms": 0.333, "formation_energy_eV_per_atom": -2.363, "structure_is_from": "the Materials Project"}], "energy_above_that_mixture_meV_per_atom": -15}, "notes_on_the_results": {"notes": ["Through its 6 F, Li shares edges with 1 Co and 1 Rh, and corners with 4 Co and 4 Rh. Through its 6 F, Co shares edges with 1 Li and 1 Rh, and corners with 4 Li and 4 Rh. Through its 6 F, Rh shares edges with 1 Li and 1 Co, and corners with 4 Li and 4 Co.", "The relaxed crystal is itself among the listed phases, one from Alexandria.", "Occupations of the d shells' natural orbitals, out of 1 for each spin, with U = 2.3 eV on Co: Co, majority 1.00 × 3, 0.99 × 2 and minority 0.99 × 2, 0.09, 0.08, 0.03.", "The electrons with a U may settle in several states, and this is the lowest that a search found in this cell."]}, "run_times": {"relaxation_and_ground_state": ["The learned potential PET-OMat, first guess at the structure, which DFT may not use (18 atoms): 9 s on 4 vCPUs (AMD EPYC).", "r²SCAN+U single point, 16 runs: from 7 s (18 atoms, 36 k-points, light settings) to 52 s (36 atoms, 3×3×3 k-mesh, spin-polarised, light settings) on 4 vCPUs, summing to 6.2 min.", "r²SCAN+U single point, 3 runs (36 atoms, spin-polarised): from 21 s (32 k-points, light settings) to 56 s (96 k-points) on 16 vCPUs (Intel Xeon), summing to 1.9 min.", "r²SCAN+U search for the lowest filling of the orbitals, 2 runs (spin-polarised, light settings): 37 s (36 atoms, 8 k-points) and 2.0 min (18 atoms, 18 k-points) on 4 vCPUs (Intel Xeon).", "r²SCAN+U relaxation (18 atoms, 75 k-points, spin-polarised, 7 steps): 13 s on 16 vCPUs (AMD EPYC).", "r²SCAN+U single point with band energies, 2 runs (36 atoms, 96 k-points, spin-polarised): 42 s (bands at 28 k-points) and 2.1 min (bands at 72 k-points) on 16 vCPUs.", "Together these used 1.9 vCPU-hours."]}}